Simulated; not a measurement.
{"formula": "Y2CoNi3P4", "space_group": "P-4m2", "property": "relaxed structure and formation energy", "method": {"name": "r²SCAN", "program": "dft", "known_error": "On magnetic metals in our tests, it missed measured formation enthalpies by 0.08 eV per atom and volumes by 2% on average. Its competing phases and elements may have used any of our builds. Put on one zero, their energies agreed within 0.13 meV per atom in nine of ten, but about one magnetic run in fifty ended in another state."}, "notes": ["A learned potential took the relaxation's first steps, and DFT finished it. No distortion of lower symmetry was looked for, except any that an order of spins or orbitals brings, so the crystal may be unstable against one.", "The hull is built from a list of measured and predicted phases of these elements, in the same method. Most of those were relaxed by a learned potential and then loosely by DFT, which in a few left the potential's cell as it was.", "In our tests the cohesive energies of 22 transition metals missed by 0.4 eV per atom on average, and a compound carries its elements' errors in proportion.", "The states at the Fermi level are averaged over about 0.1 eV.", "A label such as Ni1 counts that element's sites, in the structure's order.", "Our list of phases has no other structure of this formula, so none was compared.", "r²SCAN puts the magnetic metals Cr, Fe and Co too low in energy beside many of their compounds, so one that has been made can seem unstable, most of all where that element is among its competing phases. In our tests, the formation energies of CoSb, Co₂P, Zr₂Co, HfCo₂, FeGe, FeSi and Cr₃Si lay about 0.1 to 0.2 eV per atom above measured ones, but those of Pt's alloys with Cr or Fe (CrPt₃, FePt, FePt₃ and Fe₃Pt) lay about as far below.", "r²SCAN can give a metal moments that are too large, or that the real one lacks, and can choose the wrong order."], "caution": "Some of these results are doubtful; see the notes after them.", "structure": {"cell": {"a": 3.941, "c": 9.112}, "sites": [["Y", "2g", 0, 0.5, 0.252], ["Co", "1a", 0, 0, 0], ["Ni", "1b", 0.5, 0.5, 0], ["Ni", "2g", 0, 0.5, 0.6168], ["P", "1c", 0.5, 0.5, 0.5], ["P", "1d", 0, 0, 0.5], ["P", "2g", 0, 0.5, 0.8668]], "relaxed_in": "r²SCAN", "before_relaxation": {"source": "a calculated one from the Alexandria database", "space_group": "P-4m2", "cell": {"a": 3.961, "c": 9.149}, "sites": [["Y", "2g", 0, 0.5, 0.2526], ["Co", "1a", 0, 0, 0], ["Ni", "1b", 0.5, 0.5, 0], ["Ni", "2g", 0, 0.5, 0.6195], ["P", "1c", 0.5, 0.5, 0.5], ["P", "1d", 0, 0, 0.5], ["P", "2g", 0, 0.5, 0.8689]]}}, "values": {"formation_energy_eV_per_atom": -1.036, "energy_above_hull_meV_per_atom": 40, "cohesive_energy_eV_per_atom": 5.08, "band_gap_eV": 0.0, "states_at_fermi_level_per_eV_per_atom": 0.2, "unenhanced_sommerfeld_coefficient_mJ_per_K2_per_mol_of_atoms": 0.47, "density_g_per_cm3": 6.3, "volume_Å3_per_atom": 14.15, "magnetic_order": "ferromagnetic", "kind_of_order_is_decided_in_this_method": false, "net_moment_μB_per_formula_unit": 1.48, "dimensions_of_bonding": 3, "is_polar": false, "nearest_neighbours_Å": {"Ni–P": 2.24, "Co–P": 2.31, "Y–P": 2.99}, "neighbours": {"Y": "8 P (4 at 2.99 and 4 at 3.00 Å), 2 Co at 3.03 Å and 6 Ni at 3.03 Å [1 more P at 3.51 Å]", "Co": "4 P at 2.31 Å, 4 Ni at 2.79 Å and 4 Y at 3.03 Å [CoP₄ tetrahedron, angles 106 to 117°]", "Ni1": "4 P at 2.31 Å, 4 Co at 2.79 Å and 4 Y at 3.03 Å [NiP₄ tetrahedron, angles 106 to 117°]", "Ni2": "5 P (4 at 2.24 and 1 at 2.28 Å) and 4 Y at 3.03 Å [distorted NiP₅ square pyramid]", "P1 and P2": "4 Ni at 2.24 Å and 4 Y at 3.00 Å", "P3": "3 Ni (1 at 2.28 and 2 at 2.31 Å), 2 Co at 2.31 Å and 4 Y at 2.99 Å"}, "shortest_distances_of_other_pairs_Å": {"Ni–Ni": 3.51, "Y–Y": 3.94, "Co–Co": 3.94}, "lowest_mixture_of_other_formulas": [{"formula": "Y6Ni20P13", "space_group": "P-6", "share_of_atoms": 0.585, "formation_energy_eV_per_atom": -0.968, "structure_is_from": "the Materials Project"}, {"formula": "YP", "space_group": "Fm-3m", "share_of_atoms": 0.21, "formation_energy_eV_per_atom": -1.872, "structure_is_from": "the Materials Project"}, {"formula": "CoP", "space_group": "Pnma", "share_of_atoms": 0.18, "formation_energy_eV_per_atom": -0.505, "structure_is_from": "the Materials Project"}, {"formula": "YCo2P2", "space_group": "I4/mmm", "share_of_atoms": 0.025, "formation_energy_eV_per_atom": -1.033, "structure_is_by_analogy": true}], "energy_above_that_mixture_meV_per_atom": 40}, "notes_on_the_results": {"notes": ["Through its 8 P, Y shares faces with 4 Y and 5 Ni, edges with 4 Y, 2 Co and 2 Ni, and corners with 4 Y, 4 Co and 8 Ni. Through its 4 P, Co shares edges with 4 Y and 4 Ni, and corners with 8 Y, 4 Co (Co–P–Co 117°) and 4 Ni. Through its 4 P, Ni1 shares edges with 4 Y and 4 Co, and corners with 8 Y and 8 Ni (Ni–P–Ni 117 to 122°). Through its 5 P, Ni2 shares faces with 5 Y, edges with 4 Ni, and corners with 4 Y, 2 Co and 6 Ni (Ni–P–Ni 122 to 123°).", "The formation energy is relative to hcp Y (ferromagnetic in r²SCAN, unlike the real metal; the moments lower that metal by about 40 meV per Y atom), ferromagnetic fcc Co (lower in r²SCAN than its usual form), ferromagnetic fcc Ni and black P (measured enthalpies usually start from red P or else from white P, which lies higher).", "The magnetic order is undecided, since the lowest states are too close to rank with confidence."]}, "run_times": {"relaxation_and_ground_state": ["The learned potential PET-OMat, first guess at the structure, which DFT may not use (10 atoms): 15 s on 4 vCPUs (AMD EPYC).", "r²SCAN single point, 4 runs (10 atoms): from 12 s (256 k-points, light settings) to 21 s (256 k-points, spin-polarised, light settings) on 4 vCPUs (AMD EPYC), summing to 67 s.", "r²SCAN single point, 8 runs (spin-polarised): from 10 s (20 atoms, 128 k-points, light settings) to 52 s (40 atoms, 64 k-points, light settings) on 16 vCPUs (AMD EPYC), summing to 2.8 min.", "r²SCAN relaxation, 2 runs (spin-polarised): 19 s (10 atoms, 256 k-points, 6 steps) and 34 s (20 atoms, 324 k-points, 4 steps) on 16 vCPUs (AMD EPYC).", "r²SCAN single point with band energies (10 atoms, 648 k-points, bands at 160 k-points, spin-polarised): 31 s on 16 vCPUs (AMD EPYC).", "Together these used 73 vCPU-minutes."]}}